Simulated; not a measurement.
{"formula": "BiMnS2Cl", "space_group": "Pnma", "property": "magnetic ground state among collinear orders", "method": {"name": "r²SCAN", "program": "dft", "known_error": "On insulators without a U in our tests, it told rightly whether a magnet has a net moment or is an antiferromagnet in 124 of 135, missed measured ordered moments by 0.4 μB on average, and gave an order to 9 of 22 that really have none. Its competing phases and elements may have used one too. Put on one zero, their energies agreed within 0.13 meV per atom in nine of ten, but about one magnetic run in fifty ended in another state."}, "notes": ["The moments are spins alone, and a site's is that within a sphere whose radius is about 0.4 of its atom's shortest bond.", "The values with spin–orbit coupling rest on a further run, with no atom moved and the spins started along c. All the others leave it out.", "Without spin–orbit coupling, the gap in r²SCAN of a compound of Pb, Bi or Po can be far wider than the real one, as it is in PbTe and Bi₂Te₃.", "With spin–orbit coupling a gap in r²SCAN is usually too narrow, so it needn't be nearer the real one than the gap without."], "caution": "Some of these results are doubtful; see the notes after them.", "values": {"magnetic_order": "antiferromagnetic", "kind_of_order_is_decided_in_this_method": true, "net_moment_μB_per_formula_unit": 0.0, "site_moments_μB": {"Mn": [4.34, -4.34]}, "with_spin_orbit": {"sizes_of_spin_moments_μB": {"Mn": 4.34}}, "without_it_on_the_same_k_points": {"sizes_of_spin_moments_μB": {"Mn": 4.34}}, "list_of_orders": [{"order": "the ground state's order (spins opposed in all of the Mn–Mn pairs at 3.89 Å, all at 4.74 Å and half at 6.27 Å)", "energy_meV_per_magnetic_atom": -26}, {"order": "spins opposed in none of the Mn–Mn pairs at 3.89 Å, all at 4.74 Å and all at 6.27 Å", "energy_meV_per_magnetic_atom": -22}, {"order": "spins opposed in none of the Mn–Mn pairs at 3.89 Å, all at 4.74 Å and none at 6.27 Å", "energy_meV_per_magnetic_atom": -22}, {"order": "spins opposed in all of the Mn–Mn pairs at 3.89 Å, half at 4.74 Å and half at 6.27 Å", "energy_meV_per_magnetic_atom": -18.2}, {"order": "parallel spins", "energy_meV_per_magnetic_atom": 0}]}, "structure": {"cell": {"a": 9.417, "b": 3.889, "c": 12.356}, "sites": [["Bi", "4c", 0.1997, 0.25, 0.0316], ["Mn", "4c", 0.4988, 0.25, 0.7589], ["S", "4c", 0.252, 0.25, 0.6782], ["S", "4c", 0.447, 0.25, 0.3835], ["Cl", "4c", 0.0612, 0.25, 0.3858]], "relaxed_in": "r²SCAN", "starting_structure": "a measured one from the Crystallography Open Database"}, "ground_state": {"method": "r²SCAN", "program": "dft", "energy_above_hull_meV_per_atom": 0}, "notes_on_the_results": {"notes": ["By their coarse meshes of k-points, the list's energies can be several meV off.", "Spins are opposed in all of the Mn–Mn pairs at 3.89 Å and in all at 4.71 Å. The spins form (210) layers 1.5 Å apart, two up and two down.", "This is the lowest state found from 12 collinear starts. The list's distances and energies, per Mn, are from rougher runs with fewer k-points, on the structure relaxed from parallel spins. With the two compared states relaxed and with the full k-points, this state lies 27 meV per Mn below parallel spins. The list leaves out further states, from −16.1 up.", "The ground state's band edges weren't searched for again with spin–orbit coupling, so its gap with that may be too wide."]}}